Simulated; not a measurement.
{"material": "amorphous SiO₂/largely crystalline HfO₂ with an oxide layer of 75% W and 25% Mo", "family": "dipole layers between amorphous silica and largely crystalline hafnia", "design": {"dopant": "W", "codopant": "Mo", "share": 25}, "added_cations_1e14_per_cm2": {"Mo": 1.81, "W": 5.44}, "method": "Learned potentials made this structure. NEP89 quenched the two films, and PET-MAD relaxed them, and then, with every mass set to 25 u, melted the middle of the stack at 5000 K, held it at 3200 K for 4.5 ps, cooled it to 1400 K in 9 ps and then to 100 K, and relaxed it. r²SCAN at 500 eV (PAW, Γ point, dipole correction) then relaxed it for up to 12 steps, towards 0.12 eV/Å. Atoms tagged 0 stayed where the potentials put them, and those tagged 2 moved as one body. The undoped stacks' and crystalline oxides' values were calculated beforehand in the DFT code, with the same PAW files. A threshold shift is the vacuum step of a blank, which is the same stack with a layer of HfO₂, less this stack's.", "check_against_measurements": "This method missed its check: for six elements, differences between mean shifts were 0.32 V off, where 0.25 was allowed and predicting no change gives 0.44. That supports a large change's direction, and not its size. The other quantities are unchecked. No measured shift was compared for Mo. No measured shift was compared for W.", "limits": "There is no silicon channel, gate metal or fixed charge, and the layer was put at the interface by hand. The potentials have no explicit long-range electrostatics. PET-MAD's energies favour large dipoles more than r²SCAN's do, so it probably exaggerates differences between layers. The slab's free faces can set its gap. The melt's height is fixed by an assumed volume for each oxide, which the added thickness mostly repeats.", "note": "This is one small glass. Its step scatters from glass to glass by 0.6 to 1.2 V, depending on the layer, so only the mean of many is a prediction. A state's shares are as the DFT code divides it among the atoms, and another division would give other shares.", "zero_of_the_shifts": "The blank only adds HfO₂ to HfO₂, which should shift nothing, yet its vacuum step lies 0.26 ± 0.05 V from that of the stack with no layer, for an unknown cause. So the zero of these shifts is unsure by about that much, and those from the blank were mostly more negative than the measured ones. This layer's mean shift is negative from the blank and positive from the stack with no layer, so the calculation doesn't show which way it moves a threshold.", "threshold_shift_of_all_cells_V": {"mean": -0.197, "standard_error": 0.074, "cells": 125, "mean_from_the_stack_with_no_layer": 0.069}, "r2SCAN": {"vacuum_step_hafnia_less_silica_eV": -1.187, "slab_gap_eV": 3.039, "highest_filled_state_shares": {"Si": 0.0, "O": 0.95, "Hf": 0.04, "W": 0.0, "Mo": 0.0}, "lowest_empty_state_shares": {"Si": 0.01, "O": 0.36, "Hf": 0.02, "W": 0.17, "Mo": 0.43}, "threshold_shift_V": -0.835, "largest_force_left_eV_per_angstrom": 0.099, "dopants": {"Mo": {"effective_coordination_number": 4.04, "oxygen_bond_angstrom": 1.798, "share_of_its_oxygens_on_Si": 0.1, "share_of_its_oxygens_on_Hf": 0.3}, "W": {"effective_coordination_number": 4.46, "oxygen_bond_angstrom": 1.835, "share_of_its_oxygens_on_Si": 0.27, "share_of_its_oxygens_on_Hf": 0.27}}, "Si_O_Si_bridges": 44, "oxygens_on_one_Si": 8, "O_O_bonds": 0}, "structure_from_the_learned_potentials": {"cell_angstrom": [10.5, 10.5, 31.0], "elements": "Si O Si O Si O Si Si O O O Si O Si O O O Si O O O O Si O Si O O O O Si O O O O O O Si Si Si Si Si O O O O O Si O O O O O O O O O Si O O O Si Si O O O Si O Si O O Si Si O O Hf Hf O O Hf O Hf O O O O Hf Hf O Hf O Hf O O Hf O O O O O Hf O Hf O O O O Hf O O O O Hf O O Hf O O Hf Hf O O Hf O Hf Hf O Hf O O O Hf O O O Hf O O O O O O Hf Hf O O O O O W O O Mo O Mo W W O O O O O W O O W O O O O O O O O O O W", "tags": "01010000111111011111110110011001001011101000011110000010000101001101001012122112212112211222111221112121111122121111221112221212122122122212122211111111111111111111111111111111", "positions_angstrom": [[3.743, 9.258, 7.374], [5.714, 3.599, 10.632], [0.996, 9.025, 6.532], [3.557, 2.074, 10.98], [5.669, 6.847, 7.54], [3.729, 0.395, 7.587], [1.188, 6.043, 6.213], [9.689, 3.949, 5.982], [6.951, 9.517, 13.165], [7.974, 0.374, 17.93], [3.095, 9.856, 16.892], [8.742, 1.37, 9.445], [1.895, 6.864, 9.866], [1.906, 5.356, 10.433], [6.398, 7.084, 8.965], [7.52, 6.945, 13.544], [7.386, 8.316, 16.991], [6.414, 6.06, 14.404], [0.468, 4.691, 9.99], [9.291, 0.335, 10.62], [4.962, 6.751, 14.007], [0.908, 2.518, 15.479], [3.985, 4.706, 6.334], [6.912, 1.572, 14.405], [3.587, 1.837, 12.571], [5.349, 4.508, 5.409], [6.988, 3.467, 7.242], [8.468, 2.854, 10.073], [3.429, 0.264, 12.935], [10.188, 5.199, 8.647], [9.614, 4.097, 7.609], [0.867, 10.454, 12.511], [8.946, 6.193, 8.932], [3.477, 3.138, 6.573], [2.01, 5.567, 12.053], [4.702, 2.614, 8.655], [7.312, 3.654, 10.908], [7.847, 8.246, 12.573], [4.258, 3.228, 10.06], [4.295, 1.884, 7.27], [6.434, 2.899, 13.587], [2.595, 9.152, 6.225], [4.532, 5.652, 7.585], [8.241, 4.316, 5.276], [0.747, 9.041, 8.143], [3.152, 4.42, 9.944], [10.268, 9.806, 11.476], [7.639, 7.779, 11.015], [9.375, 8.834, 12.436], [8.18, 1.117, 6.238], [0.695, 7.567, 5.866], [9.844, 1.242, 8.247], [0.072, 10.287, 6.044], [0.232, 5.026, 5.395], [0.843, 9.022, 10.551], [2.716, 5.594, 5.809], [6.854, 4.629, 6.091], [5.634, 1.477, 6.458], [7.288, 1.22, 8.649], [7.491, 3.009, 12.374], [9.772, 1.103, 6.596], [7.003, 10.444, 14.536], [5.046, 8.304, 7.037], [3.22, 8.6, 8.767], [7.569, 5.237, 10.802], [7.644, 6.581, 9.905], [6.85, 6.189, 6.601], [1.68, 8.368, 9.328], [0.929, 5.877, 7.824], [10.278, 2.436, 5.798], [2.176, 9.767, 13.184], [7.044, 1.832, 7.153], [9.506, 10.216, 20.19], [3.049, 3.102, 23.711], [5.176, 1.298, 20.14], [1.8, 6.594, 25.297], [5.903, 4.848, 25.721], [6.295, 5.067, 18.455], [2.712, 10.03, 21.557], [0.654, 4.845, 25.724], [1.801, 3.096, 25.297], [9.385, 8.517, 18.416], [8.298, 3.096, 23.712], [6.558, 2.711, 20.591], [9.842, 6.615, 20.227], [9.712, 8.344, 24.193], [7.05, 3.097, 25.298], [5.185, 8.604, 18.198], [2.815, 3.079, 21.624], [0.656, 8.345, 25.718], [4.463, 8.348, 24.193], [5.578, 10.098, 23.908], [4.241, 4.74, 22.029], [5.412, 4.648, 20.215], [1.71, 4.898, 21.926], [0.656, 1.347, 25.72], [8.297, 6.599, 23.711], [9.174, 1.404, 22.025], [4.103, 9.998, 20.115], [5.512, 8.435, 20.405], [3.097, 4.85, 25.669], [8.256, 6.703, 21.488], [0.326, 6.593, 23.908], [9.032, 3.401, 16.616], [4.196, 8.352, 22.069], [1.436, 10.255, 19.934], [8.193, 9.991, 21.643], [9.506, 8.407, 22.007], [0.328, 3.097, 23.907], [3.047, 10.096, 23.71], [1.595, 1.304, 21.914], [9.713, 4.844, 24.194], [1.726, 8.192, 21.432], [6.957, 8.264, 21.851], [0.241, 1.412, 20.346], [4.593, 6.572, 20.259], [8.348, 1.35, 25.669], [1.799, 10.095, 25.295], [0.229, 8.537, 19.964], [4.201, 1.351, 21.984], [0.173, 10.06, 16.922], [9.713, 1.347, 24.194], [5.905, 1.346, 25.723], [7.049, 6.597, 25.296], [8.173, 3.285, 21.604], [3.098, 8.347, 25.668], [2.971, 6.541, 21.545], [3.097, 1.348, 25.663], [7.166, 7.277, 19.543], [8.344, 4.848, 25.666], [4.463, 4.848, 24.194], [9.456, 4.895, 22.088], [8.348, 8.347, 25.669], [8.297, 10.098, 23.712], [0.344, 4.814, 20.416], [5.577, 3.097, 23.909], [3.048, 6.597, 23.711], [5.906, 8.349, 25.72], [7.021, 5.07, 21.385], [0.324, 10.096, 23.908], [3.151, 5.08, 14.172], [4.465, 1.347, 24.192], [7.051, 10.097, 25.298], [5.576, 6.599, 23.906], [5.1, 0.978, 18.05], [1.841, 9.511, 14.732], [8.376, 10.083, 15.286], [1.504, 4.704, 16.215], [1.988, 6.012, 17.745], [1.466, 3.075, 20.162], [2.356, 7.122, 16.214], [0.142, 3.234, 17.041], [6.559, 6.173, 15.998], [8.729, 9.59, 17.142], [2.452, 3.564, 14.935], [4.806, 9.976, 17.143], [0.538, 4.723, 18.269], [5.673, 10.042, 15.495], [3.719, 2.86, 15.81], [2.716, 8.246, 12.745], [3.578, 5.427, 17.869], [7.224, 6.503, 17.75], [8.803, 5.934, 17.643], [0.27, 1.917, 18.183], [1.165, 8.663, 16.252], [2.358, 2.63, 13.304], [6.388, 4.434, 14.154], [4.433, 6.357, 11.509], [4.105, 3.088, 19.968], [10.299, 7.815, 15.665], [9.465, 3.208, 20.137], [1.946, 6.086, 19.717], [6.6, 10.372, 20.494], [4.933, 2.494, 13.14], [1.326, 7.902, 18.161], [3.461, 6.54, 12.882]]}, "structure_after_r2SCAN": {"cell_angstrom": [10.5, 10.5, 31.0], "elements": "Si O Si O Si O Si Si O O O Si O Si O O O Si O O O O Si O Si O O O O Si O O O O O O Si Si Si Si Si O O O O O Si O O O O O O O O O Si O O O Si Si O O O Si O Si O O Si Si O O Hf Hf O O Hf O Hf O O O O Hf Hf O Hf O Hf O O Hf O O O O O Hf O Hf O O O O Hf O O O O Hf O O Hf O O Hf Hf O O Hf O Hf Hf O Hf O O O Hf O O O Hf O O O O O O Hf Hf O O O O O W O O Mo O Mo W W O O O O O W O O W O O O O O O O O O O W", "tags": "01010000111111011111110110011001001011101000011110000010000101001101001012122112212112211222111221112121111122121111221112221212122122122212122211111111111111111111111111111111", "positions_angstrom": [[3.743, 9.258, 7.374], [5.76, 3.73, 10.544], [0.996, 9.025, 6.532], [3.613, 2.253, 11.027], [5.669, 6.847, 7.54], [3.729, 0.395, 7.587], [1.188, 6.043, 6.213], [9.689, 3.949, 5.982], [7.111, 9.7, 13.14], [8.216, 0.746, 17.823], [3.299, 10.202, 16.862], [8.745, 1.43, 9.442], [1.801, 6.932, 9.894], [1.92, 5.414, 10.424], [6.398, 7.084, 8.965], [7.652, 7.112, 13.517], [7.594, 8.661, 16.998], [6.538, 6.259, 14.399], [0.489, 4.714, 9.995], [9.344, 0.468, 10.653], [5.095, 6.924, 13.926], [1.141, 2.763, 15.596], [3.985, 4.706, 6.334], [7.098, 1.774, 14.39], [3.711, 1.992, 12.61], [5.349, 4.508, 5.409], [6.988, 3.467, 7.242], [8.464, 2.942, 10.002], [3.574, 0.4, 12.885], [10.188, 5.199, 8.647], [9.614, 4.097, 7.609], [0.982, 10.582, 12.517], [8.946, 6.193, 8.932], [3.477, 3.138, 6.573], [2.134, 5.647, 12.031], [4.702, 2.614, 8.655], [7.346, 3.77, 10.866], [7.954, 8.395, 12.533], [4.291, 3.336, 10.025], [4.295, 1.884, 7.27], [6.565, 3.088, 13.592], [2.595, 9.152, 6.225], [4.532, 5.652, 7.585], [8.241, 4.316, 5.276], [0.747, 9.041, 8.143], [3.178, 4.522, 9.87], [10.372, 9.956, 11.48], [7.702, 7.907, 10.976], [9.494, 8.931, 12.387], [8.18, 1.117, 6.238], [0.695, 7.567, 5.866], [9.844, 1.242, 8.247], [0.072, 10.287, 6.044], [0.232, 5.026, 5.395], [0.949, 9.215, 10.53], [2.716, 5.594, 5.809], [6.854, 4.629, 6.091], [5.634, 1.477, 6.458], [7.288, 1.22, 8.649], [7.558, 3.159, 12.33], [9.772, 1.103, 6.596], [7.201, 10.647, 14.5], [5.046, 8.304, 7.037], [3.22, 8.6, 8.767], [7.606, 5.353, 10.843], [7.672, 6.665, 9.909], [6.85, 6.189, 6.601], [1.688, 8.429, 9.34], [0.929, 5.877, 7.824], [10.278, 2.436, 5.798], [2.327, 9.898, 13.135], [7.044, 1.832, 7.153], [9.712, 10.632, 20.208], [3.255, 3.532, 23.731], [5.388, 1.711, 20.131], [2.007, 7.024, 25.317], [6.11, 5.279, 25.741], [6.505, 5.421, 18.475], [2.94, 10.45, 21.574], [0.86, 5.275, 25.743], [2.007, 3.527, 25.317], [9.619, 8.94, 18.424], [8.505, 3.526, 23.731], [6.76, 3.124, 20.622], [10.066, 7.031, 20.238], [9.918, 8.775, 24.213], [7.257, 3.527, 25.318], [5.372, 8.957, 18.207], [3.034, 3.495, 21.642], [0.862, 8.775, 25.737], [4.669, 8.779, 24.213], [5.784, 10.528, 23.927], [4.459, 5.156, 22.046], [5.627, 5.049, 20.239], [1.924, 5.321, 21.959], [0.862, 1.777, 25.74], [8.504, 7.03, 23.73], [9.389, 1.828, 22.043], [4.317, 10.413, 20.121], [5.733, 8.848, 20.409], [3.303, 5.28, 25.689], [8.476, 7.117, 21.492], [0.533, 7.023, 23.927], [9.284, 3.811, 16.61], [4.417, 8.784, 22.084], [1.65, 10.672, 19.962], [8.405, 10.416, 21.658], [9.721, 8.83, 22.018], [0.535, 3.527, 23.927], [3.253, 10.526, 23.729], [1.818, 1.724, 21.94], [9.92, 5.275, 24.214], [1.95, 8.606, 21.44], [7.182, 8.675, 21.838], [0.449, 1.826, 20.388], [4.811, 6.986, 20.291], [8.554, 1.78, 25.689], [2.006, 10.525, 25.314], [0.446, 8.962, 19.983], [4.425, 1.762, 21.99], [0.408, 10.392, 16.842], [9.92, 1.778, 24.213], [6.111, 1.777, 25.742], [7.255, 7.028, 25.316], [8.377, 3.708, 21.625], [3.304, 8.777, 25.688], [3.192, 6.962, 21.57], [3.303, 1.779, 25.682], [7.376, 7.667, 19.52], [8.551, 5.278, 25.686], [4.669, 5.278, 24.214], [9.669, 5.322, 22.108], [8.554, 8.778, 25.689], [8.503, 10.529, 23.732], [0.556, 5.227, 20.456], [5.783, 3.528, 23.928], [3.254, 7.028, 23.73], [6.112, 8.78, 25.74], [7.244, 5.489, 21.39], [0.531, 10.526, 23.927], [3.333, 5.23, 14.123], [4.671, 1.777, 24.211], [7.257, 10.527, 25.318], [5.783, 7.029, 23.926], [5.326, 1.313, 18.036], [2.062, 9.671, 14.697], [8.6, 10.305, 15.211], [1.821, 4.939, 16.293], [2.253, 6.347, 17.797], [1.675, 3.495, 20.192], [2.599, 7.405, 16.252], [0.369, 3.599, 17.094], [6.702, 6.486, 15.98], [8.956, 9.922, 17.092], [2.682, 3.753, 15.001], [5.007, 10.316, 17.129], [0.74, 5.128, 18.287], [5.895, 10.275, 15.488], [4.005, 3.075, 15.813], [2.836, 8.376, 12.663], [3.832, 5.744, 17.931], [7.4, 6.858, 17.737], [8.978, 6.3, 17.622], [0.413, 2.29, 18.257], [1.381, 8.944, 16.27], [2.514, 2.754, 13.408], [6.535, 4.624, 14.17], [4.546, 6.46, 11.438], [4.314, 3.496, 19.982], [10.518, 8.072, 15.719], [9.672, 3.642, 20.17], [2.185, 6.472, 19.745], [6.809, 10.799, 20.517], [5.072, 2.652, 13.145], [1.553, 8.251, 18.179], [3.584, 6.665, 12.813]]}, "run_times": ["melt and quench of 2 cells with the learned potential PET-MAD, 64 runs (176 atoms): 2,081 to 5,469 s each on 4 vCPUs (AMD EPYC, Intel Xeon).", "r²SCAN relaxation, 127 runs (176 atoms): 154 to 815 s each on 16 vCPUs (AMD EPYC, Intel Xeon).", "HSE06 single point, 4 runs (176 atoms): 682 to 804 s each on 16 vCPUs (AMD EPYC, Intel Xeon)."]}